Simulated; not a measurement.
{"title": "H* + Br* → HBr(g), at the two atoms of one dimer (Ge–H and Sn–Br) on otherwise H-covered Ge(001)-2×1", "sort": "recombinative desorption", "process": "epitaxy on Ge from the vapour, or its doping, pretreatment or contamination", "equation": "H* + Br* → HBr(g)", "surface": "H-covered Ge(001)-2×1: rows of dimers, eight to a cell. Each dangling bond bears H, except at the reacting site. The site is the two atoms of one dimer (Ge and Sn), of which the first bears H and the second Br. In the equation, * marks a group on the surface.", "series": [{"series": "recombinative desorption, as the reaction changes (crystal: Ge; face: (001)-2×1; cover of the other sites: H; site: the two atoms of one dimer; site's atoms: Ge and Sn)", "what_changes": "the reaction", "here": "H* + Br* → HBr(g), at the two atoms of one dimer (Ge–H and Sn–Br)"}, {"series": "recombinative desorption, as the cover of the other sites changes (reaction: H* + Br* → HBr(g); crystal: Ge; face: (001)-2×1; at the two atoms of one dimer (Ge–H and Sn–Br))", "what_changes": "the cover of the other sites", "here": "H"}, {"series": "recombinative desorption, as the site changes (reaction: H* + Br* → HBr(g); crystal: Ge; face: (001)-2×1; cover of the other sites: H; site's atoms: Ge and Sn)", "what_changes": "the site", "here": "at the two atoms of one dimer (Ge–H and Sn–Br)"}], "method": {"slab": "The slab has 7 atomic layers, and was built at the bulk's r²SCAN+rVV10 lattice constants. Its lowest two layers are held, as is the underside's ending of H. The top's reconstruction and cover were chosen, and weren't tested against others. For this record DFT relaxed all but the 64 held atoms of the slab's 160 (SnGe₁₁₁H₄₇Br), in a periodic cell of 16.00 by 16.00 Å at 90° (2.56 nm²) that is 25 Å high.", "dft": "Plane-wave PAW DFT in our DFT code, with a cutoff of 510 eV (around which the plane waves fade out), the single k-point (0.25, 0.25), Gaussian smearing of 0.02 eV and a dipole correction. Each gas is one molecule in a box, at the same cutoff. Structures were converged on r²SCAN+rVV10's own forces, to 0.03 eV/Å unless a doubt says otherwise, by our optimiser, in which a learned potential only chooses the next point. Each energy is then a single point with a search for lower electronic states, magnetic ones included. The values in HSE06-D3(BJ), rev-vdW-DF2 and RPBE are such single points on r²SCAN+rVV10's structures, and not those methods' own minima or saddles. RPBE has no dispersion term, so can put a state that dispersion binds, as it does a large adsorbed molecule, far too high.", "search": "Paths were searched with the potential PET-MAD (PET-MAD-S 1.6, learned from r²SCAN without spin), with D3(BJ) added. From 3 choices of reacting atoms it relaxed 189 poses with the bonds half made, tried to climb from 3 of them to saddles, and drove the bonds from 20 other starts, and found 22 paths, repeats included. 2 of the lowest paths were then tried in DFT. The record gives one that runs downhill from the gas if there is one, and otherwise the lowest, preferring those without side reactions. A lower path, or another reaction altogether, may exist.", "clusters": "A value “on a cluster” is the slab's in HSE06-D3(BJ), plus the named method's less HSE06-D3(BJ)'s on H13BrGe8Sn, which is cut from each structure around the reacting atoms, with H on its 12 cut bonds. A gas is its own cluster. Those runs are our DFT code's, all-electron and scalar-relativistic, with the functionals in x2c-TZVPPall with added diffuse functions, and with no counterpoise correction. Whatever the cluster leaves out, such as most of a molecule's binding by dispersion, stays the hybrid's. As a test of the cut, the change from r²SCAN+rVV10 to HSE06-D3(BJ) in the reaction energy differs by 0.01 eV between cluster and slab, or 1% of that value.", "zero_point_terms": "They are harmonic, from the vibrations of 8 atoms at and around the reacting bonds, with all the others held. Each is for r²SCAN+rVV10's own states, and needn't suit a method whose value is between others.", "warnings": "The optimiser's points go through the program's interface for dynamics, which can warn of a trajectory's energy whenever the search jumps to an unrelated structure. A real change of electronic state at a given structure shows against its single point, and is then listed as a doubt."}, "known_errors": ["This sort of step missed our check against measurements. Against 6 measured barriers to the desorption of H₂ from Si, Ge and diamond, and of HCl and HBr from Ge, with zero-point terms added and the lowest of our mechanisms for each, r²SCAN+rVV10 was off by 0.33 eV on average (15% of their mean size), and too high in 4. On the same structures the error was 0.34 eV (15%) in HSE06-D3(BJ), 0.43 eV (19%) in rev-vdW-DF2, 0.49 eV (21%) in RPBE. Of 8 differences over 0.3 eV between those cases, r²SCAN+rVV10 had the right sign in 8, and was off by 0.63 eV (39%) on average. Most of the references rest on desorption peaks with an assumed prefactor, and are uncertain by about 15%. The largest misses, on diamond, are each for one mechanism. ", "In 94 random steps of this kind, a second search with two to four times the tries found a path more than 0.1 eV lower, or one with no barrier, in 6, where barriers averaged 1.0 eV. Six slower ones hadn't ended, and neither search can find a mechanism that wasn't among its routes.", "On our structures, mostly of non-metals, VASP's single points repeated 133 of r²SCAN+rVV10's barriers to 0.008 eV on average (1% of their mean size), and 159 reaction energies to 0.012 eV (1%). A finer k-mesh moved such values by under 0.01 eV on average (under 1%), and by 0.17 eV at most.", "Energies are electronic ones, extrapolated to no smearing, with no zero-point, thermal or entropy terms and no spin–orbit coupling. They hold for this slab and coverage, and the slab's size wasn't varied for this case."], "reacting_bonds": {"site_and_mechanism": "the two groups join and leave", "bonds_to_form": ["H159–Br160"], "bonds_to_break": ["Ge11–H159"], "bonds_free_to_break_or_stay": ["Sn12–Br160"]}, "outcome": "No saddle was found. The path rose to a shallow minimum 1.86 eV above its start. So as far as it was followed, the step needs only the rise to the products apart. The rest of the way to the gas wasn't calculated.", "values": [{"quantity": "rise with no saddle", "definition": "The energy of the products apart less that of the surface before the step. r²SCAN+rVV10 found no saddle on the way. The other methods didn't test for one.", "eV": {"r²SCAN+rVV10": 2.17, "HSE06-D3(BJ)": 2.17, "rev-vdW-DF2": 1.74, "RPBE": 1.47, "ωB97M-V on a cluster": 2.24}, "agreement": "The slab's 3 methods with dispersion span 0.43 eV, or 20% of r²SCAN+rVV10's value.", "zero_point_term_to_add_eV": {"r²SCAN+rVV10": -0.06}}, {"quantity": "reaction energy", "definition": "The energy of the products apart less that of the surface before the step. It's negative where the step releases energy. The surface after is the lowest of 3 relaxed forms.", "eV": {"r²SCAN+rVV10": 2.17, "HSE06-D3(BJ)": 2.17, "rev-vdW-DF2": 1.74, "RPBE": 1.47, "ωB97M-V on a cluster": 2.24}, "agreement": "The slab's 3 methods with dispersion agree on the sign, and span 0.43 eV, or 20% of r²SCAN+rVV10's value. RPBE, without dispersion, has the same sign as r²SCAN+rVV10.", "zero_point_term_to_add_eV": {"r²SCAN+rVV10": -0.06}}, {"quantity": "reaction energy before anything leaves", "definition": "The energy of the path's end less that of the surface before the step.", "eV": {"r²SCAN+rVV10": 1.86, "HSE06-D3(BJ)": 1.82, "rev-vdW-DF2": 1.5, "RPBE": 1.48, "ωB97M-V on a cluster": 1.86}, "agreement": "The slab's 3 methods with dispersion agree on the sign, and span 0.36 eV, or 19% of r²SCAN+rVV10's value. RPBE, without dispersion, has the same sign as r²SCAN+rVV10.", "zero_point_term_to_add_eV": {"r²SCAN+rVV10": -0.04}}, {"quantity": "desorption energy of what leaves", "definition": "The energy of the products apart less that of the path's end. It includes the surface's relaxation afterwards, and no barrier to it was searched for.", "eV": {"r²SCAN+rVV10": 0.31, "HSE06-D3(BJ)": 0.35, "rev-vdW-DF2": 0.24, "RPBE": -0.01, "ωB97M-V on a cluster": 0.38}, "agreement": "The slab's 3 methods with dispersion agree on the sign, and span 0.11 eV, or 35% of r²SCAN+rVV10's value.", "zero_point_term_to_add_eV": {"r²SCAN+rVV10": -0.03}}], "states": {"about": "All of these are r²SCAN+rVV10's, unless a key names another method. An atom's number is its place in the cell, and a bonded neighbour is any atom within about 1.3 times the sum of the covalent radii, which at a saddle can be a mere contact. Energies count from the surface before the step, with any arriving gas far away. Stiff vibrations are the harmonic ones above 1300 cm⁻¹, of the atoms around the reacting bonds alone. Bader's charges are left out where their basins were doubtful, and on a slab with covalent bonds between like atoms, where their signs can mislead. Löwdin's are on another scale, and are too positive by the electrons that their orbitals miss, as their mean shows. A slab's gap and edges are those of the whole thin slab at its k-points, surface states and underside included, so they aren't the material's own. Those points omit Γ, so they can overstate even the slab's gap, and serve only to compare states. Where a molecule has no bound empty level, its LUMO is a state of its box. The dipole is the whole cell's, and is positive where its positive end is on top.", "in_order": [{"state": "the surface before the step", "is": "a minimum", "energy_eV": 0.0, "lengths_Å": {"H159–Br160": 4.36, "Ge11–H159": 1.54, "Sn12–Br160": 2.52}, "stiff_vibrations_per_cm": [2062], "bonded_neighbours_Å": {"Ge11": "H159 1.54, Ge27 2.45, Ge23 2.45, Sn12 2.67", "Sn12": "Br160 2.52, Ge28 2.61, Ge24 2.61, Ge11 2.67", "H159": "Ge11 1.54", "Br160": "Sn12 2.52"}, "loewdin_charges_e": {"Ge11": 0.03, "Sn12": 0.49, "H159": -0.01, "Br160": -0.29, "mean of all atoms": 0.03}, "gap_eV": {"r²SCAN+rVV10": 1.78, "HSE06-D3(BJ)": 2.17}, "band_edges_from_the_vacuum_eV": {"r²SCAN+rVV10": {"highest_filled": -5.3, "lowest_empty": -3.52}, "HSE06-D3(BJ)": {"highest_filled": -5.48, "lowest_empty": -3.31}}, "dipole_e_Å": -0.07}, {"state": "the path's start", "is": "a minimum", "energy_eV": 0.0, "lengths_Å": {"H159–Br160": 4.32, "Ge11–H159": 1.54, "Sn12–Br160": 2.52}}, {"state": "the path's end", "is": "a minimum", "energy_eV": 1.86, "lengths_Å": {"H159–Br160": 1.42, "Ge11–H159": 4.15, "Sn12–Br160": 3.14}, "stiff_vibrations_per_cm": [2594], "bonded_neighbours_Å": {"Ge11": "Ge23 2.53, Ge27 2.53, Sn12 2.71", "Sn12": "Ge24 2.61, Ge28 2.61, Ge11 2.71, Br160 3.14", "H159": "Br160 1.42", "Br160": "H159 1.42, Sn12 3.14"}, "loewdin_charges_e": {"Ge11": -0.17, "Sn12": 0.39, "H159": 0.23, "Br160": 0.0, "mean of all atoms": 0.03}, "gap_eV": {"r²SCAN+rVV10": 1.48, "HSE06-D3(BJ)": 1.82}, "dipole_e_Å": 0.51}, {"state": "the surface after the step", "is": "a minimum", "bonded_neighbours_Å": {"Ge11": "Ge27 2.43, Ge23 2.43, Sn12 2.73", "Sn12": "Ge28 2.71, Ge24 2.71, Ge11 2.73"}, "loewdin_charges_e": {"Ge11": 0.16, "Sn12": 0.08, "mean of all atoms": 0.03}, "gap_eV": {"r²SCAN+rVV10": 1.04, "HSE06-D3(BJ)": 1.43}, "band_edges_from_the_vacuum_eV": {"r²SCAN+rVV10": {"highest_filled": -5.07, "lowest_empty": -4.02}, "HSE06-D3(BJ)": {"highest_filled": -5.22, "lowest_empty": -3.79}}, "dipole_e_Å": 0.17}, {"state": "the leaving gas", "is": "a molecule of HBr", "lengths_Å": {"H159–Br160": 1.42}, "stiff_vibrations_per_cm": [2636], "bonded_neighbours_Å": {"H159": "Br160 1.42", "Br160": "H159 1.42"}, "loewdin_charges_e": {"H159": 0.22, "Br160": -0.14, "mean of all atoms": 0.04}, "homo_lumo_gap_eV": {"r²SCAN+rVV10": 6.8, "HSE06-D3(BJ)": 7.32}}]}, "structures": {"about": "Positions in Å of the reacting groups and the atoms that hold them, with the vacuum along +z. The slab is periodic in its plane, so two bonded atoms may be printed a cell apart. The minima and saddles are r²SCAN+rVV10's.", "the path's start": "Ge11 8.58 8.00 15.39; Sn12 11.24 8.00 15.45; Ge23 8.10 5.99 14.08; Ge24 11.93 5.90 14.06; Ge27 8.10 10.01 14.08; Ge28 11.93 10.10 14.06; H159 7.95 8.00 16.79; Br160 12.15 8.00 17.80", "the path's end": "Ge11 8.26 8.00 15.83; Sn12 10.91 8.00 15.23; Ge23 8.11 6.11 14.15; Ge24 11.92 5.90 14.06; Ge27 8.11 9.89 14.15; Ge28 11.92 10.10 14.06; H159 11.29 7.96 18.66; Br160 12.51 8.00 17.93"}, "run_times": ["relaxations with the learned potential PET-MAD and D3(BJ) (160 atoms): 38 s on 8 vCPUs (AMD EPYC).", "search for the step's paths with the learned potential PET-MAD and D3(BJ) (160 atoms): 2,868 s on 16 vCPUs (Intel Xeon).", "r²SCAN+rVV10 relaxation in our DFT code, with the learned potential PET-MAD choosing the steps, 4 runs (158 to 160 atoms): 110 to 523 s each on 16 vCPUs (AMD EPYC, Intel Xeon).", "r²SCAN+rVV10 single point in our DFT code, with a search for lower electronic states, 7 runs (158 to 160 atoms): 223 to 2,120 s each on 16 vCPUs (AMD EPYC, Intel Xeon).", "r²SCAN+rVV10 search for saddles and their ends in our DFT code, with the learned potential PET-MAD choosing the steps (160 atoms): 7,581 s on 16 vCPUs (Intel Xeon).", "r²SCAN+rVV10 relaxation of a molecule in our DFT code, with the learned potential PET-MAD choosing the steps (2 atoms): 14 s on 8 vCPUs (AMD EPYC).", "r²SCAN+rVV10 single point of a molecule in our DFT code, with a search for lower electronic states (2 atoms): 38 s on 8 vCPUs (Intel Xeon).", "rev-vdW-DF2 single point of a molecule in our DFT code, with a search for lower electronic states (2 atoms): 15 s on 8 vCPUs (AMD EPYC).", "RPBE single point of a molecule in our DFT code, with a search for lower electronic states (2 atoms): 20 s on 8 vCPUs (Intel Xeon).", "HSE06-D3(BJ) single point of a molecule in our DFT code, with a search for lower electronic states (2 atoms): 17 s on 8 vCPUs (AMD EPYC).", "rev-vdW-DF2 single point in our DFT code, with a search for lower electronic states (160 atoms): 220 s on 16 vCPUs (Intel Xeon).", "RPBE single point in our DFT code, with a search for lower electronic states (160 atoms): 311 s on 16 vCPUs (Intel Xeon).", "HSE06-D3(BJ) single point in our DFT code, with a search for lower electronic states (160 atoms): 40 s on one H100.", "rev-vdW-DF2 single points on 2 structures in our DFT code, with a search for lower electronic states (160 atoms): 644 s on 16 vCPUs (Intel Xeon).", "RPBE single points on 2 structures in our DFT code, with a search for lower electronic states (160 atoms): 480 s on 16 vCPUs (Intel Xeon).", "HSE06-D3(BJ) single points on 2 structures in our DFT code, with a search for lower electronic states (160 atoms): 74 s on one H100.", "r²SCAN+rVV10 force constants by finite differences in our DFT code, 3 runs (158 to 160 atoms): 1,585 to 2,114 s each on 16 vCPUs (Intel Xeon).", "r²SCAN+rVV10 force constants by finite differences in our DFT code (2 atoms): 28 s on 8 vCPUs (AMD EPYC).", "single points of a molecule or a capped cluster in HSE06-D3(BJ), ωB97M-V, r²SCAN+rVV10, in a triple-zeta basis, in our DFT code, 2 runs (23 atoms): 39 to 118 s each on 16 vCPUs (AMD EPYC, Intel Xeon).", "single points of a molecule or a capped cluster in HSE06-D3(BJ), ωB97M-V, r²SCAN+rVV10, in a triple-zeta basis, in our DFT code, 2 runs (2 to 21 atoms): 5 to 94 s each on 8 vCPUs (AMD EPYC 9755, Intel Xeon)."]}